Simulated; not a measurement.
{"formula": "SrMg2PtGe", "space_group": "I4mm", "property": "plasma frequency and Fermi velocity", "method": {"name": "r²SCAN", "program": "The DFT code and BoltzTraP2 26.3.1", "known_error": "In our tests on 28 metals, its plasma frequencies missed the measured ones by 13% in the median and were mostly too high, most of all in the magnets Fe and FeSn, at 1.7 and 2.6 times the measured."}, "notes": ["BoltzTraP2 interpolated the bands from 180 irreducible k-points. The sums over the Fermi surface are at 300 K, without spin–orbit coupling. The plasma frequency is Drude's, unscreened. All electrons are taken to have one mean free path λ, which isn't calculated. Correlations that make electrons heavier are left out."], "values": {"plasma_frequency_eV": 4.51, "rms_fermi_velocity_1e5_m_per_s": 6.69, "resistivity_times_mean_free_path_1e-16_ohm_m2": 18.4, "lowest_plasma_frequency_eV": 3.32, "highest_plasma_frequency_eV": 6.24, "resistivity_times_mean_free_path_along_best_axis_1e-16_ohm_m2": 10.9, "resistivity_times_mean_free_path_along_worst_axis_1e-16_ohm_m2": 28.1}, "structure": {"cell": {"a": 4.455, "c": 11.32}, "sites": [["Sr", "2a", 0, 0, 0], ["Mg", "4b", 0, 0.5, 0.2474], ["Pt", "2a", 0, 0, 0.3829], ["Ge", "2a", 0, 0, 0.6016]], "relaxed_in": "r²SCAN", "starting_structure": "a calculated one from the Open Quantum Materials Database"}, "ground_state": {"method": "r²SCAN", "program": "dft", "energy_above_hull_meV_per_atom": 50, "magnetic_order": "none"}, "notes_on_the_results": {"notes": ["The plasma frequency is 3.32 eV in the ab plane and 6.24 along c, with a root mean square of 4.51. On their own k-mesh, these sums have 0.39 states per eV and atom at the Fermi level.", "The resistivity times λ is 28.1 × 10⁻¹⁶ Ω m² in the ab plane and 10.9 along c, with a harmonic mean of 18.4."]}, "run_times": {"this_property": ["r²SCAN single point with band energies, 3 runs (5 atoms, 400 k-points): from 15 s (bands at 87 k-points) to 43 s (bands at 320 k-points) on 4 vCPUs, summing to 95 s.", "BoltzTraP2, band interpolation and Boltzmann transport, 2 runs (5 atoms, 4 bands): 7 s (180 irreducible k-points) and 8 s (87 irreducible k-points) on 4 vCPUs (AMD EPYC).", "Together these used 7.3 vCPU-minutes."]}}